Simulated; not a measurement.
{"formula": "SiAs2", "space_group": "Pa-3", "property": "relaxed structure and ground state", "method": {"name": "r²SCAN-L", "program": "VASP 6.6.1", "in_general": "The crystal is relaxed with density functional theory in VASP, a plane-wave PAW code, using r²SCAN-L, a meta-GGA functional that takes the density's Laplacian in place of the orbitals' kinetic energy, with spin. DFT starts from a learned potential's guess (PET-MAD or PET-OMat) where that lies near the starting structure, and from the starting structure too where the guess goes far. A few collinear magnetic orders are tried wherever a moment survives, and the relaxation keeps the starting symmetry unless such an order lowers it. All this is at 0 K, for perfectly ordered crystals, without zero-point energy, spin–orbit coupling, a Hubbard U or long-range dispersion forces. VASP gives the energies, forces and stresses, and our own optimiser moves the atoms and the cell, with the stress corrected for the finite cutoff. With moments it converges badly in VASP at these settings. In our tests on 16 small magnets a tenth of its runs failed, and only four crystals had a result after four or more hours on 16 CPUs. Four elements that it doesn't take here converged in it to energies that seem too low by over 0.1 eV per atom, and a compound could do the same.", "caveats": ["In our tests this functional took one or more elements, which it isn't run on, to energies that seem too low by over 0.1 eV per atom. A compound could do the same."]}, "structure": {"cell": {"a": 6.083}, "sites": [["Si", "4a", 0, 0, 0], ["As", "8c", 0.385, 0.385, 0.385]], "relaxed_in": "r²SCAN-L", "starting_structure": "a calculated one from the Materials Project", "before_relaxation": {"space_group": "Pa-3", "cell": {"a": 6.104}, "sites": [["Si", "4a", 0, 0, 0], ["As", "8c", 0.3843, 0.3843, 0.3843]]}}, "values": {"volume_Å3_per_atom": 18.76, "density_g_per_cm3": 5.25, "formation_energy_eV_per_atom": 0.084, "band_gap_eV": 0.0, "magnetic_order": "none"}, "notes_on_the_results": {"notes": ["Relaxed SiAs₂: space group Pa-3, 12 atoms in the primitive cell, 18.76 Å³ per atom, 5.25 g/cm³", "Neighbours: Si has 6 As at 2.54 Å [SiAs₆ octahedron, angles 86 to 94°]. As has 1 As at 2.42 Å and 3 Si at 2.54 Å.", "Formation energy: 0.084 eV per atom, from Si (space group Fd-3m) and grey As (space group R-3m).", "Magnetism: no moments survive from a start with parallel spins.", "Band gap (r²SCAN-L): none, so it is a metal. Its electrons could fill whole bands, but these overlap the next by at least 0.71 eV. The density of states at the Fermi level, averaged over about 0.1 eV, is 0.17 per eV per atom."]}, "run_times": {"this_calculation": ["VASP, r²SCAN-L single point (12 atoms, 3×3×3 k-mesh, spin-polarised, light settings): 67 s on 4 vCPUs (AMD EPYC).", "VASP, r²SCAN-L single point (12 atoms, 250 k-points): 57 s on 16 vCPUs (AMD EPYC).", "The learned potential PET-OMat, finite-difference Hessian to precondition DFT's relaxation (12 atoms): 11 s on 4 vCPUs (Intel Xeon).", "VASP, r²SCAN-L relaxation (12 atoms, 5×5×5 k-mesh, 4 steps): 1.8 min on 16 vCPUs (AMD EPYC).", "VASP, r²SCAN-L single point with band energies (12 atoms, 250 k-points, bands at 35 k-points): 89 s on 16 vCPUs (AMD EPYC).", "Together these used 73 vCPU-minutes."]}}